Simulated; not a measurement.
{"formula": "Rh4GaSb", "space_group": "Cmcm", "property": "optical response and colour of a metal", "method": {"name": "r²SCAN", "program": "dft", "known_error": "In our tests on 21 metals, its reflectance near 633 nm missed the measured one by 4 percentage points in the median, but by 19 to 28 in copper, TiN and AuAl₂, and in an earlier test by 38 in VN."}, "notes": ["The spectrum is that of independent particles, without local fields or spin–orbit coupling. The free electrons' damping isn't calculated, but taken as 0.1 eV. The transitions between bands are smeared by 0.1 eV, and their lifetimes, which would smooth peaks and dips, are left out.", "A reflectance is a flat surface's at normal incidence, and the colour is that of its mirror reflection in daylight. They and ε are means over polarisations. The film is free-standing and has that mean ε, and the sunlight is AM1.5G. The sphere is far smaller than the wavelength, and a value for a range is a mean over photon energy.", "The lowest plasmon is taken as the first energy at which ε₁ rises through zero with an ε₂ under 2, or under 5 if that zero is sharp. The strongest peak of energy loss can lie far higher. Over 8 eV ε₁ often grazes zero, so the plasmon can be many eV wide, and another zero could have counted. Its energy hasn't been tested against measurement."], "values": {"unscreened_plasma_energy_of_free_electrons_eV": 3.21, "least_unscreened_plasma_energy_over_polarisations_eV": 2.11, "polarisation_of_plasmon_and_onset": "along c", "lowest_plasmon_eV": 20.46, "interband_onset_eV": null, "reflectance_percent": {"450 nm": 59, "550 nm": 64, "633 nm": 63, "650 nm": 63}, "permittivity_at_633_nm": {"ε1": -2.8, "ε2": 34}, "interband_ε2": {"0.5 eV": 58, "0.75 eV": 50, "1 eV": 38, "1.25 eV": 41, "1.5 eV": 41, "2 eV": 33, "3 eV": 13, "5 eV": 8.0}, "plasmonic_quality_−ε1/ε2_at_633_nm": 0.08, "colour_CIELAB": {"L*": 84, "a*": -2, "b*": 4, "C*": 5}, "sunlight_absorbed_by_an_opaque_piece_percent": 38, "daylight_through_a_10_nm_film_percent": 16, "width_of_hyperbolic_range_eV": 0.0, "absorption_of_a_small_sphere_in_water_um2_per_um3": {"400 to 700 nm": 14, "700 to 1350 nm": 3.4}, "mean_interband_ε2_from_800_to_2500_nm": 45}, "structure": {"cell": {"a": 4.001, "b": 12.416, "c": 7.172}, "sites": [["Rh", "4a", 0, 0, 0], ["Rh", "4c", 0, 0.1566, 0.25], ["Rh", "8f", 0, 0.3425, 0.0221], ["Ga", "4c", 0, 0.518, 0.25], ["Sb", "4c", 0, 0.8123, 0.25]], "relaxed_in": "r²SCAN", "starting_structure": "a calculated one from the Alexandria database"}, "ground_state": {"method": "r²SCAN", "program": "dft", "energy_above_hull_meV_per_atom": 37, "magnetic_order": "none"}, "notes_on_the_results": {"notes": ["The free electrons' plasma energy is 3.21 eV (3.2 along a, 2.1 along b and 4.0 along c). The plasmon is given for light polarised along c, where the crystal conducts best. That polarisation's ε₁ first rises through zero at 0.99 eV, but with an ε₂ of 43 that is too damped to count as a plasmon. The lowest zero that is sharp, or has little loss, is the plasmon at 20.46 eV.", "For light polarised along c, the ε₂ of the transitions between bands is already over 1 at 0.3 eV, the lowest energy that is looked at, so no onset is given. A clear window, in which it stays under 1 just above the plasmon, is looked for only where the plasmon lies under 5 eV.", "At 633 nm, by axis, ε is 0.22 + 33i along a, −0.84 + 36i along b and −7.7 + 32i along c. Depending on the polarisation, it reflects 61% along a, 63% along b and 65% along c, a contrast of 4 points.", "The absorption of a small sphere of it in water has no strong, clear peak between 0.5 and 5 eV, but rises to 58 μm² per μm³ by 5 eV. The sphere's plasmon needs ε₁ near −3.5 and a small ε₂.", "From 4.44 eV to 6.93 eV, ε₁ is negative for one polarisation and positive for another, and that is the widest of several such stretches. But to count as hyperbolic it has to be larger in size than ε₂ in both, and no such range is 0.05 eV wide. Within that stretch it comes nearest at 5.29 eV, where ε is −0.48 + 7.3i along a, 1.2 + 7.0i along b and −1.2 + 7.3i along c."]}, "run_times": {"this_property": ["r²SCAN single point with independent-particle optics (12 atoms, 384 k-points, 193 bands, k·p interpolation between the k-points): 4.2 min on 4 vCPUs (AMD EPYC)."]}}